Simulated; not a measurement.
{"formula": "VMn2Ga5", "space_group": "I4/mmm", "property": "plasma frequency and Fermi velocity", "method": {"name": "r²SCAN", "program": "The DFT code and BoltzTraP2 26.3.1", "known_error": "In our tests on 28 metals, its plasma frequencies missed the measured ones by 13% in the median and were mostly too high, most of all in the magnets Fe and FeSn, at 1.7 and 2.6 times the measured."}, "notes": ["BoltzTraP2 interpolated the bands from 161 irreducible k-points. The sums over the Fermi surface are at 300 K, without spin–orbit coupling. The plasma frequency is Drude's, unscreened. All electrons are taken to have one mean free path λ, which isn't calculated. Correlations that make electrons heavier are left out.", "These are the figures of the magnetic order that is given, and can change much with that order.", "The remaining notes are on the crystal's structure and ground state.", "r²SCAN can give a metal moments that are too large, or that the real one lacks, and can choose the wrong order."], "structure": {"cell": {"a": 3.897, "c": 15.225}, "sites": [["V", "2a", 0, 0, 0], ["Mn", "4e", 0, 0, 0.2423], ["Ga", "2b", 0, 0, 0.5], ["Ga", "8g", 0, 0.5, 0.1303]], "relaxed_in": "r²SCAN", "starting_structure": "a calculated one from the Alexandria database"}, "values": {"plasma_frequency_eV": 3.92, "rms_fermi_velocity_1e5_m_per_s": 4.57, "resistivity_times_mean_free_path_1e-16_ohm_m2": 16.6, "lowest_plasma_frequency_eV": 3.08, "highest_plasma_frequency_eV": 4.28, "resistivity_times_mean_free_path_along_best_axis_1e-16_ohm_m2": 14.8, "resistivity_times_mean_free_path_along_worst_axis_1e-16_ohm_m2": 21.6, "spin_polarisation_of_current_percent": 35}, "ground_state": {"method": "r²SCAN", "program": "dft", "energy_above_hull_meV_per_atom": 81, "magnetic_order": "ferrimagnetic"}, "notes_on_the_results": {"notes": ["The plasma frequency is 4.28 eV in the ab plane and 3.08 along c, with a root mean square of 3.92.", "The resistivity times λ is 14.8 × 10⁻¹⁶ Ω m² in the ab plane and 21.6 along c, with a harmonic mean of 16.6.", "The mean plasma frequency is 3.22 eV for the majority spin and 2.24 eV for the minority spin, which add in squares. In these sums the two spins have 0.15 and 0.26 states per eV and atom, with root-mean-square velocities of 6.27 and 3.26 × 10⁵ m/s. With one relaxation time, the current's spin polarisation is 35%, in favour of the majority spin."]}, "run_times": {"this_property": ["r²SCAN single point with band energies, 3 runs (8 atoms, 800 k-points, spin-polarised): from 19 s (bands at 72 k-points) to 30 s (bands at 320 k-points) on 16 vCPUs (Intel Xeon), summing to 74 s.", "BoltzTraP2, band interpolation and Boltzmann transport, 2 runs (8 atoms, 9 bands): 9 s (161 irreducible k-points) and 20 s (72 irreducible k-points) on 4 vCPUs (AMD EPYC).", "Together these used 22 vCPU-minutes."]}}